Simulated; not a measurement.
{"material": "amorphous Ti₀.₆Ta₀.₄O₂.₂ on Si", "family": "amorphous insulators on silicon, germanium and other cubic channels", "design": {"channel": "Si", "host": "Ti", "guest": "Ta", "share": 0.4, "nitrogen": 0}, "what": "one periodic stack of amorphous Ti₀.₆Ta₀.₄O₂.₂ and Si(001), with two interfaces", "formula": "Ta14Ti21O93Si88", "method": "A stack is periodic, with two abrupt interfaces on Si(001), and has no native oxide, interlayer, hydrogen or fixed charge. The insulator has just enough extra anions to take the electrons of the faces' cut bonds. The insulator was melted and quenched between the faces by the learned potential PET-MAD, with every mass set to 25 u, under restraints that keep the channel whole, its back bonds free of anions, the anions apart and the film unpolarised. Then r²SCAN relaxed it for up to about eight steps at one k-point, with the channel's inner planes held, and lined up the two sides by the potentials at their atoms. The insulator's edges are medians over 6 cells of the glass alone, which PET-MAD quenched and r²SCAN relaxed. They are from PBE0 with 1/ε∞ of exact exchange, in one snapshot of PET-MAD's zero-point and 300 K vibrations. The channel's edges are HSE06's at r²SCAN's lattice, with the valence edge raised as spin–orbit coupling raises r²SCAN's. The code is our DFT code, but for the channel's lattice and spin–orbit shift and the glass's ε∞, which are VASP's.", "check_against_measurements": {"summary": "This method failed its check, against internal photoemission from one group on 12 channels and photoemission from seven groups on silicon. Between channels, a change in the insulator's conduction edge over the channel's valence edge was 0.68 eV off (root mean square), where 0.5 was allowed and predicting no change gives 0.70. A change of insulator was 0.69 eV off for electrons, against 0.64, and 0.87 for holes, against 0.92. Without silica, both were about twice as far off as predicting no change. Against internal photoemission, the conduction edges of insulators other than silica lay 0.5 eV too low on silicon, on average, and 0.5 eV too high on germanium. Barriers for holes were 0.7 eV too high on average, and Al₂O₃'s and HfO₂'s on silicon 0.9 to 2.3 eV too high. Nine of the alloy channels weren't compared, SiGe among them. The channel's gap, which the barrier for electrons subtracts, is unchecked, as are the density, the permittivity and the bonds.", "properties": {}}, "caveats": ["The potential feels no long-range field, and it sets where the ions near the interface end up, and so the interface's dipole. Melting eight pairs again in r²SCAN moved their mean barriers by up to 0.7 eV, and the standard errors leave that out.", "A stack has a gap if r²SCAN gives it over 0.3 eV at its one k-point. The others are averaged in, and the mean is unsound if they are the majority.", "By our own rule, a cell is partly crystallised if its cations' strongest Bragg peak is over half a perfect crystal's. Glassy ones have 0.15 to 0.4 of it, and some lie between.", "The hybrid's gaps of these glasses can miss those of real films by about 2 eV either way. Silica's is 9.9 eV against a measured 8.9 (Afanas'ev and Stesmans, 2000)."], "against_photoemission": "This very pair wasn't compared. In the check's TiO₂ on Si, the barrier for holes is 1.13 eV above one group's measured value. This design may miss by another amount.", "this_stack": {"electron_barrier_ev": null, "hole_barrier_ev": null, "r2scan_gap_at_one_k_point_ev": 0.15}, "mean_of_all_stacks": {"electron_barrier_ev": null, "hole_barrier_ev": null, "percent_with_a_gap": 40.0}, "partly_crystallised": false, "strongest_bragg_peak_of_the_cations": 0.26, "mean_atom_of_the_channel_faces": {"bonds_to_insulator_anions": 2.062, "bonds_to_insulator_cations": 0.0, "bonds_along_the_face": 0.0, "share_with_under_four_bonds": 0.0}, "largest_force_left_ev_angstrom": 0.207, "quench_ps": 13.8, "structure_from_learned_potential": {"lattice_angstrom": [[10.88, 0.0, 0.0], [0.0, 10.88, 0.0], [0.0, 0.0, 30.504]], "sites_fractional": [["Si", 0.0177, 0.0284, 0.452], ["Si", 0.2362, 0.2135, 0.4342], ["Si", 0.0234, 0.5123, 0.4507], ["Si", 0.2355, 0.7188, 0.4499], ["Si", 0.5191, 0.0136, 0.4459], ["Si", 0.7131, 0.2342, 0.4438], ["Si", 0.521, 0.5261, 0.4418], ["Si", 0.7363, 0.7294, 0.4441], ["Si", 0.1242, 0.3728, 0.4017], ["Si", 0.3792, 0.1048, 0.3952], ["Si", 0.1212, 0.8711, 0.4086], ["Si", 0.3716, 0.6259, 0.3998], ["Si", 0.6167, 0.3748, 0.3981], ["Si", 0.8717, 0.1276, 0.4048], ["Si", 0.6313, 0.8759, 0.4014], ["Si", 0.8788, 0.6155, 0.4035], ["Si", 0.9955, 0.2502, 0.3578], ["Si", 0.2417, 0.9861, 0.3564], ["Si", 0.9992, 0.7492, 0.3596], ["Si", 0.2489, 0.4974, 0.3565], ["Si", 0.4946, 0.2471, 0.3548], ["Si", 0.7538, 0.0014, 0.3573], ["Si", 0.5003, 0.7533, 0.3571], ["Si", 0.7516, 0.4975, 0.3568], ["Si", 0.125, 0.125, 0.3121], ["Si", 0.375, 0.375, 0.3121], ["Si", 0.125, 0.625, 0.3121], ["Si", 0.375, 0.875, 0.3121], ["Si", 0.625, 0.125, 0.3121], ["Si", 0.875, 0.375, 0.3121], ["Si", 0.625, 0.625, 0.3121], ["Si", 0.875, 0.875, 0.3121], ["Si", 0.0, 0.0, 0.2675], ["Si", 0.25, 0.25, 0.2675], ["Si", 0.0, 0.5, 0.2675], ["Si", 0.25, 0.75, 0.2675], ["Si", 0.5, 0.0, 0.2675], ["Si", 0.75, 0.25, 0.2675], ["Si", 0.5, 0.5, 0.2675], ["Si", 0.75, 0.75, 0.2675], ["Si", 0.125, 0.375, 0.2229], ["Si", 0.375, 0.125, 0.2229], ["Si", 0.125, 0.875, 0.2229], ["Si", 0.375, 0.625, 0.2229], ["Si", 0.625, 0.375, 0.2229], ["Si", 0.875, 0.125, 0.2229], ["Si", 0.625, 0.875, 0.2229], ["Si", 0.875, 0.625, 0.2229], ["Si", 0.0, 0.25, 0.1783], ["Si", 0.25, 0.0, 0.1783], ["Si", 0.0, 0.75, 0.1783], ["Si", 0.25, 0.5, 0.1783], ["Si", 0.5, 0.25, 0.1783], ["Si", 0.75, 0.0, 0.1783], ["Si", 0.5, 0.75, 0.1783], ["Si", 0.75, 0.5, 0.1783], ["Si", 0.125, 0.125, 0.1337], ["Si", 0.375, 0.375, 0.1337], ["Si", 0.125, 0.625, 0.1337], ["Si", 0.375, 0.875, 0.1337], ["Si", 0.625, 0.125, 0.1337], ["Si", 0.875, 0.375, 0.1337], ["Si", 0.625, 0.625, 0.1337], ["Si", 0.875, 0.875, 0.1337], ["Si", 0.9973, 0.0021, 0.0879], ["Si", 0.2516, 0.2483, 0.0857], ["Si", 0.0026, 0.4979, 0.0874], ["Si", 0.2492, 0.7528, 0.0876], ["Si", 0.5024, 0.9964, 0.0885], ["Si", 0.7506, 0.249, 0.0899], ["Si", 0.4975, 0.4982, 0.0883], ["Si", 0.7562, 0.7471, 0.0885], ["Si", 0.1252, 0.3736, 0.0392], ["Si", 0.3779, 0.1155, 0.042], ["Si", 0.1156, 0.8736, 0.0428], ["Si", 0.3783, 0.6286, 0.0428], ["Si", 0.6231, 0.3682, 0.0456], ["Si", 0.8741, 0.1298, 0.043], ["Si", 0.6332, 0.874, 0.0445], ["Si", 0.8725, 0.6171, 0.0422], ["Si", 0.9611, 0.2841, 0.9964], ["Si", 0.2471, 0.991, 0.9982], ["Si", 0.0129, 0.7249, 0.9965], ["Si", 0.2305, 0.5288, 0.9981], ["Si", 0.528, 0.2189, 0.9994], ["Si", 0.7374, 0.0154, 0.9984], ["Si", 0.5412, 0.7203, 0.0012], ["Si", 0.7393, 0.4901, 0.9974], ["O", 0.7647, 0.9843, 0.8699], ["Ti", 0.8783, 0.8696, 0.9102], ["O", 0.7502, 0.3196, 0.4855], ["Ti", 0.3481, 0.3027, 0.7657], ["O", 0.51, 0.7247, 0.6783], ["Ta", 0.2453, 0.6085, 0.7784], ["Ta", 0.5577, 0.7356, 0.7383], ["O", 0.3773, 0.5981, 0.82], ["O", 0.7392, 0.5784, 0.7016], ["O", 0.1273, 0.6175, 0.4608], ["Ti", 0.0969, 0.1602, 0.6363], ["O", 0.3604, 0.1469, 0.7954], ["O", 0.0895, 0.857, 0.6046], ["O", 0.1362, 0.2829, 0.6001], ["O", 0.6735, 0.6853, 0.6052], ["Ta", 0.5405, 0.1444, 0.6938], ["Ta", 0.612, 0.2131, 0.575], ["O", 0.5147, 0.8104, 0.867], ["O", 0.9577, 0.3286, 0.8424], ["O", 0.9887, 0.2282, 0.9471], ["O", 0.6868, 0.4514, 0.9459], ["O", 0.4457, 0.8535, 0.7544], ["O", 0.4714, 0.4727, 0.4889], ["Ti", 0.9378, 0.8277, 0.6223], ["O", 0.9351, 0.4182, 0.6651], ["O", 0.9025, 0.4316, 0.5787], ["O", 0.9686, 0.085, 0.6091], ["O", 0.6279, 0.7011, 0.7994], ["O", 0.2549, 0.7219, 0.7326], ["O", 0.4188, 0.036, 0.698], ["Ti", 0.117, 0.3223, 0.8353], ["O", 0.574, 0.159, 0.6326], ["O", 0.9609, 0.7724, 0.9494], ["Ta", 0.5995, 0.3525, 0.9091], ["Ta", 0.6216, 0.4559, 0.7071], ["O", 0.9061, 0.6837, 0.5859], ["O", 0.8682, 0.5566, 0.8248], ["O", 0.3043, 0.8398, 0.6604], ["O", 0.9723, 0.2313, 0.5383], ["O", 0.599, 0.8145, 0.5372], ["O", 0.8852, 0.8817, 0.6818], ["Ti", 0.7988, 0.9694, 0.737], ["Ti", 0.688, 0.1303, 0.8558], ["O", 0.3117, 0.7472, 0.4942], ["Ta", 0.8084, 0.3937, 0.814], ["O", 0.518, 0.212, 0.8646], ["O", 0.9108, 0.1084, 0.7381], ["O", 0.4741, 0.2908, 0.7196], ["Ti", 0.0827, 0.102, 0.7554], ["O", 0.7713, 0.9166, 0.7898], ["Ta", 0.7519, 0.751, 0.5509], ["O", 0.7061, 0.8124, 0.7204], ["O", 0.201, 0.452, 0.8629], ["O", 0.2785, 0.4515, 0.7508], ["O", 0.4924, 0.2873, 0.9529], ["O", 0.1323, 0.1261, 0.4574], ["O", 0.5409, 0.4837, 0.6539], ["O", 0.9312, 0.7238, 0.7576], ["O", 0.4501, 0.3732, 0.8036], ["Ti", 0.091, 0.1253, 0.919], ["O", 0.6294, 0.1141, 0.9847], ["O", 0.1592, 0.7526, 0.8111], ["O", 0.7996, 0.7792, 0.4891], ["Ti", 0.5422, 0.508, 0.8126], ["O", 0.0303, 0.9797, 0.8965], ["O", 0.1889, 0.0922, 0.9643], ["O", 0.7199, 0.3026, 0.6941], ["Ti", 0.964, 0.5475, 0.6201], ["O", 0.1058, 0.5217, 0.5943], ["Ti", 0.5252, 0.6462, 0.625], ["O", 0.8362, 0.8964, 0.5773], ["Ti", 0.3064, 0.8839, 0.7166], ["Ta", 0.3984, 0.8515, 0.9142], ["O", 0.6435, 0.6155, 0.9959], ["O", 0.0686, 0.0067, 0.8037], ["O", 0.156, 0.2505, 0.7794], ["O", 0.3362, 0.2634, 0.47], ["O", 0.2207, 0.4074, 0.5259], ["O", 0.1803, 0.9951, 0.7264], ["Ti", 0.1177, 0.8952, 0.8439], ["Ti", 0.9863, 0.6693, 0.8114], ["O", 0.759, 0.7623, 0.8841], ["O", 0.3441, 0.9295, 0.5653], ["O", 0.2825, 0.9461, 0.8585], ["O", 0.4464, 0.0186, 0.9091], ["O", 0.2895, 0.7123, 0.8966], ["O", 0.5073, 0.7673, 0.9517], ["Ta", 0.6679, 0.8398, 0.841], ["O", 0.0914, 0.5384, 0.7939], ["O", 0.7347, 0.1159, 0.5506], ["O", 0.5083, 0.5609, 0.7446], ["O", 0.6673, 0.0635, 0.7214], ["O", 0.6686, 0.4361, 0.8514], ["O", 0.9751, 0.4566, 0.4984], ["O", 0.1696, 0.2029, 0.8726], ["O", 0.6718, 0.4346, 0.7723], ["Ti", 0.4261, 0.8209, 0.5317], ["O", 0.2308, 0.0683, 0.6323], ["O", 0.8021, 0.9551, 0.9555], ["O", 0.6143, 0.1273, 0.4591], ["O", 0.7568, 0.2181, 0.8133], ["O", 0.3023, 0.8866, 0.9656], ["O", 0.9627, 0.6755, 0.6629], ["O", 0.6217, 0.6327, 0.4527], ["Ta", 0.8985, 0.2983, 0.7052], ["O", 0.458, 0.9459, 0.4868], ["Ti", 0.8532, 0.7176, 0.7069], ["Ti", 0.7994, 0.4279, 0.5291], ["Ta", 0.3187, 0.5442, 0.8915], ["O", 0.7235, 0.2326, 0.9019], ["O", 0.9621, 0.0048, 0.5011], ["Ta", 0.42, 0.073, 0.8477], ["O", 0.4632, 0.2411, 0.5474], ["O", 0.2906, 0.4935, 0.9495], ["O", 0.1238, 0.6279, 0.9843], ["O", 0.8636, 0.3932, 0.9894], ["O", 0.6788, 0.3634, 0.5724], ["O", 0.7459, 0.5761, 0.5278], ["O", 0.5663, 0.007, 0.826], ["Ta", 0.0694, 0.38, 0.5549], ["Ti", 0.2467, 0.9132, 0.6124], ["O", 0.9031, 0.3783, 0.7567], ["Ti", 0.376, 0.357, 0.514], ["Ti", 0.9048, 0.0815, 0.5514], ["O", 0.4774, 0.4815, 0.8836], ["O", 0.9755, 0.7926, 0.8549], ["O", 0.0586, 0.2167, 0.6924], ["O", 0.4281, 0.6969, 0.5811]]}, "structure_after_r2scan": {"lattice_angstrom": [[10.88, 0.0, 0.0], [0.0, 10.88, 0.0], [0.0, 0.0, 30.504]], "sites_fractional": [["Si", 0.0188, 0.0319, 0.4487], ["Si", 0.2358, 0.2155, 0.4348], ["Si", 0.0258, 0.5121, 0.4527], ["Si", 0.2306, 0.7209, 0.4489], ["Si", 0.5231, 0.0275, 0.4404], ["Si", 0.7187, 0.2405, 0.4428], ["Si", 0.5181, 0.5256, 0.4423], ["Si", 0.7319, 0.7266, 0.4438], ["Si", 0.1255, 0.3758, 0.403], ["Si", 0.3766, 0.1127, 0.393], ["Si", 0.1198, 0.8721, 0.4078], ["Si", 0.3697, 0.6268, 0.4006], ["Si", 0.6174, 0.3783, 0.3983], ["Si", 0.8739, 0.1319, 0.4035], ["Si", 0.6313, 0.8766, 0.4013], ["Si", 0.8794, 0.6149, 0.405], ["Si", 0.9988, 0.2531, 0.3573], ["Si", 0.2418, 0.9869, 0.3558], ["Si", 0.9985, 0.7482, 0.3593], ["Si", 0.2494, 0.4983, 0.3565], ["Si", 0.4976, 0.2507, 0.354], ["Si", 0.7545, 0.0025, 0.357], ["Si", 0.4997, 0.7532, 0.3571], ["Si", 0.7526, 0.4992, 0.3567], ["Si", 0.125, 0.125, 0.3121], ["Si", 0.375, 0.375, 0.3121], ["Si", 0.125, 0.625, 0.3121], ["Si", 0.375, 0.875, 0.3121], ["Si", 0.625, 0.125, 0.3121], ["Si", 0.875, 0.375, 0.3121], ["Si", 0.625, 0.625, 0.3121], ["Si", 0.875, 0.875, 0.3121], ["Si", 0.0, 0.0, 0.2675], ["Si", 0.25, 0.25, 0.2675], ["Si", 0.0, 0.5, 0.2675], ["Si", 0.25, 0.75, 0.2675], ["Si", 0.5, 0.0, 0.2675], ["Si", 0.75, 0.25, 0.2675], ["Si", 0.5, 0.5, 0.2675], ["Si", 0.75, 0.75, 0.2675], ["Si", 0.125, 0.375, 0.2229], ["Si", 0.375, 0.125, 0.2229], ["Si", 0.125, 0.875, 0.2229], ["Si", 0.375, 0.625, 0.2229], ["Si", 0.625, 0.375, 0.2229], ["Si", 0.875, 0.125, 0.2229], ["Si", 0.625, 0.875, 0.2229], ["Si", 0.875, 0.625, 0.2229], ["Si", 0.0, 0.25, 0.1783], ["Si", 0.25, 0.0, 0.1783], ["Si", 0.0, 0.75, 0.1783], ["Si", 0.25, 0.5, 0.1783], ["Si", 0.5, 0.25, 0.1783], ["Si", 0.75, 0.0, 0.1783], ["Si", 0.5, 0.75, 0.1783], ["Si", 0.75, 0.5, 0.1783], ["Si", 0.125, 0.125, 0.1337], ["Si", 0.375, 0.375, 0.1337], ["Si", 0.125, 0.625, 0.1337], ["Si", 0.375, 0.875, 0.1337], ["Si", 0.625, 0.125, 0.1337], ["Si", 0.875, 0.375, 0.1337], ["Si", 0.625, 0.625, 0.1337], ["Si", 0.875, 0.875, 0.1337], ["Si", 0.9963, 0.003, 0.0896], ["Si", 0.2508, 0.2505, 0.0866], ["Si", 0.0034, 0.4992, 0.0879], ["Si", 0.249, 0.7519, 0.0883], ["Si", 0.5007, 0.9997, 0.0897], ["Si", 0.7502, 0.2502, 0.0912], ["Si", 0.4952, 0.5004, 0.0892], ["Si", 0.7545, 0.7502, 0.0896], ["Si", 0.1276, 0.3759, 0.0395], ["Si", 0.3805, 0.1233, 0.0433], ["Si", 0.1151, 0.8759, 0.0454], ["Si", 0.3752, 0.6279, 0.0425], ["Si", 0.6255, 0.3744, 0.0483], ["Si", 0.8758, 0.132, 0.0452], ["Si", 0.6314, 0.8788, 0.0466], ["Si", 0.8749, 0.624, 0.0443], ["Si", 0.9605, 0.2877, 0.0003], ["Si", 0.2439, 0.9994, 0.0039], ["Si", 0.016, 0.7291, 0.9997], ["Si", 0.2293, 0.5291, 0.9966], ["Si", 0.5337, 0.228, 0.0029], ["Si", 0.7368, 0.0217, 0.0027], ["Si", 0.5386, 0.7255, 0.0054], ["Si", 0.7428, 0.499, 0.0023], ["O", 0.7573, 0.9977, 0.8762], ["Ti", 0.8799, 0.8779, 0.9154], ["O", 0.7534, 0.3192, 0.4868], ["Ti", 0.3821, 0.3219, 0.7711], ["O", 0.5239, 0.7403, 0.6844], ["Ta", 0.2531, 0.6246, 0.7823], ["Ta", 0.5778, 0.7515, 0.7433], ["O", 0.3896, 0.6124, 0.8253], ["O", 0.7579, 0.5846, 0.702], ["O", 0.1269, 0.6194, 0.4649], ["Ti", 0.0983, 0.1264, 0.6318], ["O", 0.354, 0.1828, 0.8058], ["O", 0.1147, 0.8144, 0.6029], ["O", 0.1401, 0.2582, 0.5974], ["O", 0.6491, 0.6875, 0.6045], ["Ta", 0.5683, 0.1594, 0.6978], ["Ta", 0.613, 0.2111, 0.5768], ["O", 0.51, 0.8219, 0.872], ["O", 0.9695, 0.3476, 0.8478], ["O", 0.9845, 0.2354, 0.9496], ["O", 0.6992, 0.4683, 0.949], ["O", 0.4802, 0.8795, 0.7596], ["O", 0.4685, 0.4729, 0.4899], ["Ti", 0.9522, 0.8439, 0.6107], ["O", 0.9413, 0.4068, 0.6663], ["O", 0.9128, 0.4347, 0.5816], ["O", 0.9768, 0.0368, 0.6009], ["O", 0.6361, 0.7111, 0.8062], ["O", 0.2945, 0.7401, 0.7421], ["O", 0.4345, 0.0656, 0.707], ["Ti", 0.1273, 0.3206, 0.8385], ["O", 0.5844, 0.1652, 0.6359], ["O", 0.962, 0.7776, 0.9524], ["Ta", 0.6066, 0.3735, 0.9132], ["Ta", 0.6375, 0.4673, 0.7112], ["O", 0.8967, 0.6824, 0.5967], ["O", 0.8829, 0.5748, 0.8199], ["O", 0.3243, 0.8641, 0.6695], ["O", 0.9549, 0.2306, 0.5425], ["O", 0.5791, 0.7971, 0.5347], ["O", 0.9021, 0.8611, 0.668], ["Ti", 0.8094, 0.9595, 0.7467], ["Ti", 0.687, 0.1483, 0.861], ["O", 0.3084, 0.7617, 0.4926], ["Ta", 0.8242, 0.407, 0.8158], ["O", 0.5189, 0.2314, 0.8725], ["O", 0.9182, 0.0965, 0.7456], ["O", 0.5055, 0.3079, 0.7261], ["Ti", 0.0856, 0.0999, 0.7609], ["O", 0.7532, 0.9302, 0.7974], ["Ta", 0.7372, 0.7404, 0.5505], ["O", 0.7271, 0.817, 0.7219], ["O", 0.208, 0.4692, 0.853], ["O", 0.2902, 0.4573, 0.761], ["O", 0.5035, 0.3059, 0.9574], ["O", 0.133, 0.1278, 0.4588], ["O", 0.5408, 0.4958, 0.6613], ["O", 0.9365, 0.7905, 0.7562], ["O", 0.4788, 0.3913, 0.8094], ["Ti", 0.0915, 0.1348, 0.9246], ["O", 0.6319, 0.1216, 0.9873], ["O", 0.1655, 0.753, 0.8208], ["O", 0.7882, 0.7738, 0.4904], ["Ti", 0.5631, 0.5337, 0.817], ["O", 0.0325, 0.9864, 0.9027], ["O", 0.1805, 0.1042, 0.972], ["O", 0.7276, 0.3047, 0.6977], ["Ti", 0.9764, 0.5455, 0.6255], ["O", 0.1174, 0.5076, 0.5998], ["Ti", 0.5129, 0.6542, 0.634], ["O", 0.8306, 0.8854, 0.5679], ["Ti", 0.3354, 0.9123, 0.7229], ["Ta", 0.3929, 0.8633, 0.9195], ["O", 0.6415, 0.6222, 0.9995], ["O", 0.0739, 0.0098, 0.8108], ["O", 0.1324, 0.2493, 0.7829], ["O", 0.3365, 0.2565, 0.4721], ["O", 0.2212, 0.4068, 0.5276], ["O", 0.2002, 0.0033, 0.7351], ["Ti", 0.1174, 0.9023, 0.8517], ["Ti", 0.9895, 0.6977, 0.806], ["O", 0.7552, 0.7726, 0.8913], ["O", 0.3532, 0.9334, 0.5664], ["O", 0.2836, 0.9588, 0.8653], ["O", 0.4452, 0.032, 0.9162], ["O", 0.2904, 0.7195, 0.901], ["O", 0.5015, 0.7788, 0.9565], ["Ta", 0.6638, 0.8535, 0.8496], ["O", 0.0845, 0.5863, 0.7747], ["O", 0.724, 0.1041, 0.5511], ["O", 0.5272, 0.5766, 0.7488], ["O", 0.6888, 0.0617, 0.7214], ["O", 0.6863, 0.4579, 0.8551], ["O", 0.9798, 0.4509, 0.5005], ["O", 0.1812, 0.2124, 0.8797], ["O", 0.6902, 0.4529, 0.7752], ["Ti", 0.4239, 0.8543, 0.5216], ["O", 0.2188, 0.0304, 0.6305], ["O", 0.8046, 0.9617, 0.9599], ["O", 0.6187, 0.1344, 0.4576], ["O", 0.7591, 0.2347, 0.8184], ["O", 0.2916, 0.8975, 0.9685], ["O", 0.9999, 0.6367, 0.677], ["O", 0.6185, 0.6313, 0.4547], ["Ta", 0.9068, 0.2901, 0.7064], ["O", 0.4553, 0.9771, 0.4844], ["Ti", 0.883, 0.7226, 0.7033], ["Ti", 0.8102, 0.4191, 0.5311], ["Ta", 0.3221, 0.5553, 0.8895], ["O", 0.7287, 0.2488, 0.9059], ["O", 0.9564, 0.0052, 0.4971], ["Ta", 0.4154, 0.0954, 0.857], ["O", 0.4627, 0.25, 0.5518], ["O", 0.2804, 0.4947, 0.9461], ["O", 0.1233, 0.631, 0.9857], ["O", 0.8642, 0.3972, 0.9945], ["O", 0.6943, 0.354, 0.5757], ["O", 0.7506, 0.568, 0.5313], ["O", 0.5564, 0.026, 0.8338], ["Ta", 0.0751, 0.3737, 0.5589], ["Ti", 0.2757, 0.8573, 0.6121], ["O", 0.9131, 0.3693, 0.7591], ["Ti", 0.3757, 0.3551, 0.5147], ["Ti", 0.8959, 0.0755, 0.5467], ["O", 0.4859, 0.5004, 0.8898], ["O", 0.9704, 0.8084, 0.8553], ["O", 0.0464, 0.1878, 0.6878], ["O", 0.3807, 0.7144, 0.6047]]}, "definitions": "The barrier for holes is the channel's valence edge less the insulator's, and that for electrons is the insulator's conduction edge less the channel's. By our own rule, the glass's valence edge passes over one filled level for every 20 anions, which in oxides usually puts it 0.2 to 0.7 eV under the highest, and with nitrogen can put it further. Its conduction edge passes over up to as many empty levels that are spread over fewer than ten atoms.", "notes_on_the_results": {"why_null": "Most of this design's stacks have no gap, so charge can cross their interfaces and pin the line-up. The mean barriers are left null, as are those of each stack with no gap."}, "run_times": ["r²SCAN and HSE06 on the channel's crystal in our DFT code (8 atoms): 26 s on 16 vCPUs (Intel Xeon).", "melt, quench and vibrations of the glass with PET-MAD, 6 runs (96 atoms): 2,387 to 5,076 s each on 4 vCPUs (AMD EPYC).", "r²SCAN relaxation of the glass in our DFT code, 6 runs (96 atoms): 138 to 1,057 s each on 16 vCPUs (AMD EPYC, Intel Xeon).", "levels of the glass in our DFT code, once with HSE06 and twice with dielectric-dependent PBE0, 6 runs (96 atoms): 223 to 655 s each on 16 vCPUs (AMD EPYC, Intel Xeon).", "melt and quench of the insulator on the channel with PET-MAD, 10 runs (216 atoms): 521 to 1,185 s each on 16 vCPUs (AMD EPYC, Intel Xeon).", "r²SCAN relaxation of the stack in our DFT code, 10 runs (216 atoms): 152 to 399 s each on 16 vCPUs (AMD EPYC, Intel Xeon)."]}